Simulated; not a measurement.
{"formula": "Ag2CuSnS4", "space_group": "I-4", "property": "orbital make-up of the electronic states", "method": {"name": "r²SCAN, with Löwdin's projections of the states", "program": "our DFT code", "known_error": "In our tests on 61 crystals, our DFT code and VASP agreed within 0.05 eV on a centre and 1 point on a share nine times in ten, but another choice of orbitals often changes a share by 10 to 60% of itself, and typically moves a centre by 0.1 eV, or by 0.3 for an early metal's d and 0.7 for a metal's p."}, "notes": ["Our DFT code projects the states on free atoms' orbitals, made orthogonal by Löwdin's method, and our own script averages over energy, so counts and shares are approximate.", "A shell's centre is the mean energy of the middle 80% of its filled states, over all its element's atoms, and its marks are the means around their 10% and 90% points. Its count includes its share of the bonds, so a formally empty shell has one too.", "Energies are from the Fermi level, and states are counted down to −12 eV, or −17 for Sn 5s, Sn 5p and S 3p. A shell may have gaps between its marks, so its centre is a mean and needn't be a level. Weight in a distant band can pull a mark far out, and the centre too.", "Densities of states are of both spins, and are converged to about 5%, except beside narrow peaks and in dips. Those at the Fermi level are averaged over about 0.1 eV, so beside a steep edge they take in its tail.", "The rest of the states lies in shells that aren't named, such as most elements' outer s, or in no orbital, as between the atoms. Most metals' empty p shells aren't projected on, so their neighbours' counts and shares take in part of that weight.", "These states are calculated without spin–orbit coupling, which would split Sn 5p."], "structure": {"cell": {"a": 5.699, "c": 10.922}, "sites": [["Ag", "2a", 0, 0, 0], ["Ag", "2c", 0, 0.5, 0.25], ["Cu", "2b", 0, 0, 0.5], ["Sn", "2d", 0, 0.5, 0.75], ["S", "8g", 0.2245, 0.2385, 0.6188]], "relaxed_in": "r²SCAN", "starting_structure": "a calculated one from the Alexandria database"}, "values": {"filled_shells": {"Ag 4d": {"electrons_per_atom": 9.8, "centre_eV": -3.35, "lower_mark_eV": -4.6, "upper_mark_eV": -1.5}, "Cu 3d": {"electrons_per_atom": 9.6, "centre_eV": -2.05, "lower_mark_eV": -3.9, "upper_mark_eV": -0.6}, "Sn 5s": {"electrons_per_atom": 1.2, "centre_eV": -8.6, "lower_mark_eV": -13.9, "upper_mark_eV": -4.5}, "Sn 5p": {"electrons_per_atom": 2.0, "centre_eV": null, "lower_mark_eV": null, "upper_mark_eV": -1.5}, "S 3p": {"electrons_per_atom": 4.8, "centre_eV": -3.23, "lower_mark_eV": -5.4, "upper_mark_eV": -0.5}}, "states_at_the_fermi_level_per_eV_per_atom": 0.65, "mean_states_per_eV_per_atom_in_ranges_from_the_fermi_level": {"−1.5 to 0 eV": 0.9, "−0.3 to 0 eV": 0.88, "0 to 0.3 eV": 0.38, "0 to 1.5 eV": 0.085}, "shares_at_the_fermi_level_percent": {"S 3p": 58, "Cu 3d": 21, "Ag 4d": 16, "Sn 5p": 1, "the rest": 3}, "states_at_the_fermi_level_per_eV_per_atom_of_its_element": {"Ag 4d": 0.41, "Cu 3d": 1.12, "Sn 5s": 0.01, "Sn 5p": 0.046, "S 3p": 0.76}}, "ground_state": {"method": "r²SCAN", "program": "our DFT code", "energy_above_hull_meV_per_atom": 18, "magnetic_order": "none"}, "notes_on_the_results": {"notes": ["Part of Sn 5p lies far down, among the s bands, which pull its lower mark down to −13.1 eV, and can pull its centre too, which comes out at −5.98 eV, so neither is given as a value.", "Within 1.5 eV of the Fermi level the density of states, per eV and atom and averaged over about 0.1 eV, is highest (1.25) at −1.45 eV. It stays above half of that from −2.58 to −0.58 eV, which reaches beyond those 1.5 eV. Unaveraged, it is under 0.002, as in a gap or a very light band, from about +0.44 to +1.29 eV."]}, "run_times": {"this_property": ["Our DFT code, r²SCAN single point with density of states (8 atoms, 7×7×7 k-mesh, 13×13×13 k-mesh for the density of states): 33 s on 16 vCPUs (AMD EPYC)."]}}